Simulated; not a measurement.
{"formula": "SrPd4In8", "space_group": "I4/mmm", "property": "optical response and colour of a metal", "method": {"name": "r²SCAN", "program": "dft", "known_error": "In our tests on 21 metals, its reflectance near 633 nm missed the measured one by 4 percentage points in the median, but by 19 to 28 in copper, TiN and AuAl₂, and in an earlier test by 38 in VN."}, "notes": ["The spectrum is that of independent particles, without local fields or spin–orbit coupling. The free electrons' damping isn't calculated, but taken as 0.1 eV. The transitions between bands are smeared by 0.1 eV, and their lifetimes, which would smooth peaks and dips, are left out.", "A reflectance is a flat surface's at normal incidence, and the colour is that of its mirror reflection in daylight. They and ε are means over polarisations. The film is free-standing and has that mean ε, and the sunlight is AM1.5G. The sphere is far smaller than the wavelength, and a value for a range is a mean over photon energy.", "The lowest plasmon is taken as the first energy at which ε₁ rises through zero with an ε₂ under 2, or under 5 if that zero is sharp. The strongest peak of energy loss can lie far higher. Over 8 eV ε₁ often grazes zero, so the plasmon can be many eV wide, and another zero could have counted. Its energy hasn't been tested against measurement."], "structure": {"cell": {"a": 9.656, "c": 5.802}, "sites": [["Sr", "2a", 0, 0, 0], ["Pd", "8f", 0.25, 0.25, 0.25], ["In", "8i", 0.3415, 0, 0], ["In", "8j", 0.2773, 0.5, 0]], "relaxed_in": "r²SCAN", "starting_structure": "a calculated one from the Alexandria database"}, "values": {"unscreened_plasma_energy_of_free_electrons_eV": 4.58, "least_unscreened_plasma_energy_over_polarisations_eV": 4.09, "polarisation_of_plasmon_and_onset": "across c", "lowest_plasmon_eV": 12.03, "interband_onset_eV": null, "reflectance_percent": {"450 nm": 57, "550 nm": 63, "633 nm": 65, "650 nm": 66}, "permittivity_at_633_nm": {"ε1": -10, "ε2": 22}, "interband_ε2": {"0.5 eV": 73, "0.75 eV": 63, "1 eV": 40, "1.25 eV": 30, "1.5 eV": 31, "2 eV": 21, "3 eV": 12, "5 eV": 6.4}, "plasmonic_quality_−ε1/ε2_at_633_nm": 0.45, "colour_CIELAB": {"L*": 84, "a*": -1, "b*": 5, "C*": 5}, "sunlight_absorbed_by_an_opaque_piece_percent": 34, "daylight_through_a_10_nm_film_percent": 22, "width_of_hyperbolic_range_eV": 0.0, "absorption_of_a_small_sphere_in_water_um2_per_um3": {"400 to 700 nm": 16, "700 to 1350 nm": 4.1}, "mean_interband_ε2_from_800_to_2500_nm": 45}, "ground_state": {"method": "r²SCAN", "program": "dft", "energy_above_hull_meV_per_atom": 66, "magnetic_order": "none"}, "notes_on_the_results": {"notes": ["The free electrons' plasma energy is 4.58 eV (4.8 across c and 4.1 along c). The plasmon is given for light polarised across c, where the crystal conducts best. With the transitions between bands, the lowest plasmon lies at 12.03 eV, where that polarisation's ε₁ rises through zero and ε₂, with the free electrons' part, is 0.76.", "For light polarised across c, the ε₂ of the transitions between bands is already over 1 at 0.3 eV, the lowest energy that is looked at, so no onset is given. A clear window, in which it stays under 1 just above the plasmon, is looked for only where the plasmon lies under 5 eV.", "The absorption of a small sphere of it in water has no strong, clear peak between 0.5 and 5 eV, but rises to 84 μm² per μm³ by 5 eV. The sphere's plasmon needs ε₁ near −3.5 and a small ε₂.", "From 1.18 eV to 1.63 eV, ε₁ is negative for one polarisation and positive for another. But to count as hyperbolic it has to be larger in size than ε₂ in both, and no such range is 0.05 eV wide. Within that stretch it comes nearest at 1.44 eV, where ε is −8.8 + 30i across c and 6.6 + 30i along c."]}, "run_times": {"this_property": ["r²SCAN single point with independent-particle optics (13 atoms, 256 k-points, 128-point k-mesh for the optics, 198 bands, k·p interpolation between the k-points): 2.2 min on 4 vCPUs (Intel Xeon)."]}}